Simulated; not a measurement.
{"formula": "RbLaO2", "space_group": "R-3m", "property": "orbital make-up of the electronic states", "method": {"name": "r²SCAN, with Löwdin's projections of the states", "program": "our DFT code", "known_error": "In our tests on 61 crystals, our DFT code and VASP agreed within 0.05 eV on a centre and 1 point on a share nine times in ten, but another choice of orbitals often changes a share by 10 to 60% of itself, and typically moves a centre by 0.1 eV, or by 0.3 for an early metal's d and 0.7 for a metal's p."}, "notes": ["Our DFT code projects the states on free atoms' orbitals, made orthogonal by Löwdin's method, and our own script averages over energy, so counts and shares are approximate.", "A shell's centre is the mean energy of the middle 80% of its filled states, over all its element's atoms, and its marks are the means around their 10% and 90% points. Its count includes its share of the bonds, so a formally empty shell has one too.", "What a shell has below the lowest energy that is counted, as in the 2s bands of N, O and F, is left out, so its count can be short.", "Energies are from the valence-band top, and states are counted down to −12 eV, or −17 for Rb 4p. A shell may have gaps between its marks, so its centre is a mean and needn't be a level. Weight in a distant band can pull a mark far out, and the centre too.", "The shares of the highest filled and the lowest empty state are means over any states that are degenerate with them. Those within 0.3 eV can differ, since a flatter band nearby can outweigh that state.", "The rest of the states lies in shells that aren't named, such as most elements' outer s, or in no orbital, as between the atoms. Most metals' empty p shells aren't projected on, so their neighbours' counts and shares take in part of that weight.", "The d shell of La is wide enough to take in part of the neighbours' states, so its weight in the filled states can be too high.", "The f shell of La is empty in the free atom, so its count is mixed in from other states, and its weight in the filled states depends much on the projection.", "These states are calculated without spin–orbit coupling, which would split Rb 4p.", "The remaining notes are on the crystal's structure and ground state.", "The gap in r²SCAN is typically 20 to 30% too narrow, by our tests."], "structure": {"cell": {"a": 3.738, "c": 19.607}, "sites": [["Rb", "3a", 0, 0, 0], ["La", "3b", 0, 0, 0.5], ["O", "6c", 0, 0, 0.2275]], "relaxed_in": "r²SCAN", "starting_structure": "a measured one from the Crystallography Open Database"}, "values": {"filled_shells": {"Rb 4p": {"electrons_per_atom": 5.9, "centre_eV": -10.05, "lower_mark_eV": -10.5, "upper_mark_eV": -9.8}, "La 5d": {"electrons_per_atom": 1.2, "centre_eV": -1.33, "lower_mark_eV": -1.9, "upper_mark_eV": -0.5}, "La 4f": {"electrons_per_atom": 0.2, "centre_eV": -0.51, "lower_mark_eV": -1.4, "upper_mark_eV": -0.2}, "O 2p": {"electrons_per_atom": 4.9, "centre_eV": -0.85, "lower_mark_eV": -1.7, "upper_mark_eV": -0.2}}, "shares_within_0.3_eV_of_the_valence_band_top_percent": {"O 2p": 89, "La 4f": 3, "La 5d": 2, "the rest": 6}, "shares_within_0.3_eV_of_the_conduction_band_bottom_percent": {"La 5d": 56, "O 2p": 5, "La 4f": 2, "the rest": 37}, "shares_of_the_highest_filled_state_percent": {"O 2p": 90, "La 4f": 1, "the rest": 9}, "shares_of_the_lowest_empty_state_percent": {"La 5d": 58, "O 2p": 5, "the rest": 37}}, "ground_state": {"method": "r²SCAN", "program": "our DFT code", "energy_above_hull_meV_per_atom": 0, "magnetic_order": "none"}, "notes_on_the_results": {"notes": ["The highest energy at which Rb 4p holds most of the states is −9.69 eV, and the next band begins 7.60 eV above that."]}, "run_times": {"this_property": ["Our DFT code, r²SCAN single point with density of states (4 atoms, 8×8×8 k-mesh, 17×17×17 k-mesh for the density of states): 20 s on 4 vCPUs (AMD EPYC)."]}}